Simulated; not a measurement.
{"formula": "InV3O8", "space_group": "P1", "property": "magnetic ground state among collinear orders", "method": {"name": "r²SCAN+U (U = 1 eV on V)", "program": "dft", "known_error": "On oxides and halides with a U in our tests, it told rightly whether a magnet has a net moment or is an antiferromagnet in 158 of 184, missed measured ordered moments by 0.3 μB on average, and gave an order to 10 of 11 that really have none. Its competing phases and elements may have used one too. Put on one zero, their energies agreed within 0.13 meV per atom in nine of ten, but about one magnetic run in fifty ended in another state."}, "notes": ["The moments are spins alone, and a site's is that within a sphere whose radius is about 0.4 of its atom's shortest bond.", "A label such as V3 counts that element's sites, in the structure's order.", "A U can give moments to a compound with one d electron that really has none, as it does the metal SrVO₃, and VO₂, whose ions really pair."], "caution": "Some of these results are doubtful; see the notes after them.", "values": {"magnetic_order": "ferromagnetic", "kind_of_order_is_decided_in_this_method": false, "net_moment_μB_per_formula_unit": 2.0, "magnetisation_T": 0.16, "site_moments_μB": {"V3": 0.69, "V2": 0.07, "V1": 0.83, "O8": -0.08, "O6": -0.13, "O5": -0.03, "O3": -0.03}, "list_of_orders_from_another_structure_or_filling": [{"order": "parallel spins", "energy_meV_per_magnetic_atom": 0}, {"order": "spins opposed in none of the V1–V3 pairs at 3.12 Å, none at 3.63 Å, none of the V3–V3 pairs at 3.76 Å, none of the V1–V1 pairs at 3.76 Å, all of the V1–V3 pairs at 6.59 Å and all of the V3–V3 pairs at 6.73 Å", "energy_meV_per_magnetic_atom": 0.8}, {"order": "spins opposed in 1/4 of the V1–V3 pairs at 3.12 Å, none at 3.63 Å, half of the V3–V3 pairs at 3.76 Å, half of the V1–V1 pairs at 3.76 Å, 1/4 of the V1–V3 pairs at 6.59 Å and none of the V3–V3 pairs at 6.73 Å", "energy_meV_per_magnetic_atom": 1.9}, {"order": "spins opposed in half of the V1–V3 pairs at 3.12 Å, all at 3.63 Å, all of the V3–V3 pairs at 3.76 Å, all of the V1–V1 pairs at 3.76 Å, half of the V1–V3 pairs at 6.59 Å and none of the V3–V3 pairs at 6.73 Å", "energy_meV_per_magnetic_atom": 33}]}, "structure": {"cell": {"a": 3.83, "b": 6.372, "c": 6.669, "alpha": 73.95, "beta": 89.73, "gamma": 72.76}, "sites": [["In", "1a", 0, 0, 0], ["V", "1a", 0.6109, 0.7723, 0.4014], ["V", "1a", 0.6499, 0.596, 0.9682], ["V", "1a", 0.9169, 0.167, 0.4214], ["O", "1a", 0.0674, 0.8628, 0.3628], ["O", "1a", 0.1934, 0.6276, 0.997], ["O", "1a", 0.4476, 0.1055, 0.3828], ["O", "1a", 0.565, 0.8722, 0.0656], ["O", "1a", 0.6637, 0.6689, 0.7095], ["O", "1a", 0.7458, 0.5009, 0.3748], ["O", "1a", 0.8506, 0.304, 0.0768], ["O", "1a", 0.9428, 0.1143, 0.6791]], "relaxed_in": "r²SCAN+U (U = 1 eV on V)", "starting_structure": "a calculated one from the Alexandria database"}, "ground_state": {"method": "r²SCAN+U", "program": "dft", "energy_above_hull_meV_per_atom": 88}, "notes_on_the_results": {"notes": ["Opposed spins lay about as low or lower in the rougher runs, and that order may not have been relaxed in the structure by which parallel spins then gained, so the kind of order isn't decided.", "By their coarse meshes of k-points, the list's energies can be several meV off.", "The runs in the list of orders had another structure, spin state or filling of the orbitals than the ground state, so their energies don't measure the coupling of its spins.", "The crystal's relaxation began in space group Cm with 12 atoms in the primitive cell, and didn't keep that symmetry.", "The pairs that O bridges at over 140° are V–O–V at 3.65 Å (166°) and 3.83 Å (149 to 150°).", "This is the lowest state found from 15 collinear starts. The list's distances and energies, per magnetic atom, are from rougher runs with fewer k-points, on the structure to which parallel spins first relaxed. With the two compared states relaxed and with the full k-points, the best other state (spins opposed in half of the V1–V3 pairs at 3.12 Å, none at 3.63 Å, all of V3–V3 at 3.76 Å, all of V1–V1 at 3.76 Å, half of V1–V3 at 6.59 Å and all of V3–V3 at 6.73 Å) lies 4.6 meV per magnetic atom higher. The list leaves out further states, from +3.1 up. The atoms that count as magnetic here are 2/3 of the V.", "Parallel spins gain 32 meV per magnetic atom by a distortion that changes the crystal's symmetry, to which an opposed order led.", "Another order, which lay 0.8 meV per magnetic atom above parallel spins in the rougher runs, has no final run on this state's structure. So their lead may be smaller.", "The electrons with a U may settle in several states, and this is the lowest that a search found in this cell."]}}